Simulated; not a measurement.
{"formula": "Sr2CoTaO6", "space_group": "Fm-3m", "property": "band gap", "method": {"name": "HSE06, without phonons or spin–orbit coupling, but for the values that name the coupling", "program": "dft", "known_error": "In our tests on eight compounds of Cr, Fe, Co or Ni without moments, HSE06's gap was always wider than the measured one, by 0.5 to 2.3 eV, about as much as it lay above plain r²SCAN's."}, "notes": ["If this gap lies between the filled and the empty d levels of Co, HSE06 may overstate it, since in pyrite it sets such levels over 1 eV farther apart than GW does (Zhang and Jiang, 2021, Front. Chem. 9, 747972)."], "values": {"band_gap_eV": 3.97, "gap_type": "direct", "valence_top_at": "Γ", "conduction_bottom_at": "Γ", "least_direct_gap_eV": 3.97, "band_gap_with_spin_orbit_eV": 3.93}, "structure": {"cell": {"a": 7.773}, "sites": [["Sr", "8c", 0.25, 0.25, 0.25], ["Co", "4a", 0, 0, 0], ["Ta", "4b", 0.5, 0.5, 0.5], ["O", "24e", 0.2464, 0, 0]], "relaxed_in": "r²SCAN+U (U = 2.3 eV on Co)", "starting_structure": "a calculated one from the Open Quantum Materials Database"}, "ground_state": {"method": "r²SCAN+U", "program": "dft", "energy_above_hull_meV_per_atom": 0, "band_gap_eV": 2.59, "band_gap_with_spin_orbit_eV": 2.57, "magnetic_order": "none"}, "notes_on_the_results": {"notes": ["The gap with spin–orbit coupling is HSE06's, less the 0.04 eV that the coupling takes from the gap in r²SCAN on this structure."]}, "run_times": {"this_property": ["HSE06 single point with band energies (10 atoms, 5×5×5 k-mesh, bands at 1 k-point): 11 s on 16 vCPUs (AMD EPYC).", "r²SCAN single point, 2 runs (10 atoms): 2 s (5×5×5 k-mesh) and 3 s (7×7×7 k-mesh) on 4 vCPUs (AMD EPYC).", "r²SCAN single point with band energies, 2 runs (10 atoms, 5×5×5 k-mesh): 2 s (bands at 6 k-points) and 3 s (bands at 33 k-points) on 4 vCPUs (AMD EPYC).", "r²SCAN+SOC single point with band energies (10 atoms, 5×5×5 k-mesh, with a search for the band edges): 15 s on 16 vCPUs (AMD EPYC).", "Together these used 7.6 vCPU-minutes.", "Of these, the runs added for a hybrid functional used 2.9 vCPU-minutes.", "Of these, the runs added for a study of the band edges with spin–orbit coupling used 4.7 vCPU-minutes."]}}